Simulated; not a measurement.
{"formula": "RhSbAs", "space_group": "P2_1/c", "property": "refractive index and optical absorption", "method": {"name": "r²SCAN by independent particles, moved to HSE06's gap, without excitons, local fields, phonons or spin–orbit coupling", "program": "dft", "known_error": "In our tests on 54 crystals with direct gaps over 1.2 eV, it missed the refractive index measured below the gap by 3% on average, while Abbe numbers were about a quarter too high, and absorption near the edge was often only half the measured."}, "notes": ["If p, d or f levels of Sb form a band edge, spin–orbit coupling mixes them, which can brighten a weak or forbidden transition, though not one that parity forbids, and can shrink the spread between polarisations.", "The onsets share the error of HSE06's gap. In our tests on 13 compounds of Ru, Rh or Os without moments, to which it gave under 2.3 eV, HSE06's gap was always wider than the measured one, by 0.35 eV on average.", "Coordinates of k are in the reciprocal axes of the conventional cell."], "caution": "Some of these results are doubtful; see the notes after them.", "values": {"refractive_index_at_long_wavelengths": 4.83, "electronic_permittivity": 23.4, "refractive_index_at_589_nm": 5.03, "refractive_index_at_589_nm_by_polarisation": {"along b": 4.56, "at 32° from a": 5.04, "at 57° from c": 5.46}, "birefringence_at_long_wavelengths": 0.408, "birefringence_at_589_nm": 0.898, "abbe_number": null, "onset_of_direct_absorption_at_1_per_μm_eV": 0.78, "onset_above_band_gap_eV": 0.19, "onset_of_direct_absorption_at_10_per_μm_eV": 1.21, "direct_absorption_at_589_nm_per_μm": 32, "efficiency_of_an_ideal_solar_cell_0.5_μm_thick_by_direct_absorption_percent": 16.3}, "structure": {"cell": {"a": 6.384, "b": 6.352, "c": 6.433, "beta": 114.83}, "sites": [["Rh", "4e", 0.2152, 0.008, 0.2062], ["Sb", "4e", 0.3445, 0.6285, 0.134], ["As", "4e", 0.1524, 0.1368, 0.8252]], "relaxed_in": "r²SCAN", "starting_structure": "a calculated one from the Materials Project"}, "ground_state": {"method": "r²SCAN", "program": "dft", "energy_above_hull_meV_per_atom": 0, "magnetic_order": "none"}, "notes_on_the_results": {"notes": ["Every transition is moved up by 0.24 eV, which makes the least direct gap 0.75 eV, as in HSE06. The band gap in HSE06 is 0.59 eV, and without phonons nothing is absorbed between the two.", "The transition across r²SCAN's least direct gap, at a point near k = (0.4, 0.47, −0.53), is weak: its Kane energy 2|p|²/m is 0.17 eV, as a mean over polarisations. The first transition at that point whose mean Kane energy is 1 eV or more lies 0.44 eV higher.", "Some polarisation reaches 1 per μm at 0.76 eV, and at 0.98 eV all of them do, a spread of 0.22 eV. The first polarisation lies along b and the last nearly perpendicular to the ab plane, 90° apart.", "Up to 8 eV, the mean ε₂, smoothed, has a peak of 29 at 2.9 eV.", "Light of 589 nm lies above the direct gap, so the index there is the real part of a complex one, which we haven't tested and which can change fast with the wavelength. The mean index rises by 0.2197 from 656 to 486 nm, for an Abbe number of 18.4, which doesn't count, since the crystal absorbs at or near those wavelengths.", "Sunlight (AM1.5G) offers 62.7 mA/cm² above the band gap of 0.59 eV, of which a film 500 nm thick on a mirror, with no reflection at its front, absorbs 55.4 by direct transitions. With only the radiative loss of a perfect absorber with that gap, a film's efficiency would be 16.3%.", "Spin–orbit coupling, which is left out, narrows the least direct gap by 0.06 eV, and may move the onsets by as much.", "The remaining notes are on the crystal's structure and ground state.", "In r²SCAN, a gap as narrow as this crystal's is often half the real one, or less."]}, "run_times": {"this_property": ["HSE06 single point with band energies (12 atoms, 72 k-points, bands at 10 k-points): 55 s on 16 vCPUs (AMD EPYC).", "r²SCAN single point with independent-particle optics, 2 runs (12 atoms, 150 k-points): 40 s (1 k-point for the optics, 38 empty bands) and 25 min (67 empty bands) on 4 vCPUs (AMD EPYC).", "Together these used 2.0 vCPU-hours."]}}